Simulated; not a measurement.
{"formula": "C17H15BrN2O2", "space_group": "P-1", "property": "orbital make-up of the electronic states", "method": {"name": "r²SCAN+rVV10, with Löwdin's projections of the states", "program": "our DFT code", "known_error": "In our tests on 61 crystals, our DFT code and VASP agreed within 0.05 eV on a centre and 1 point on a share nine times in ten, but another choice of orbitals often changes a share by 10 to 60% of itself, and typically moves a centre by 0.1 eV, or by 0.3 for an early metal's d and 0.7 for a metal's p."}, "notes": ["Our DFT code projects the states on free atoms' orbitals, made orthogonal by Löwdin's method, and our own script averages over energy, so counts and shares are approximate.", "A shell's centre is the mean energy of the middle 80% of its filled states, over all its element's atoms, and its marks are the means around their 10% and 90% points. Its count includes its share of the bonds, so a formally empty shell has one too.", "What a shell has below the lowest energy that is counted, as in the 2s bands of N, O and F, is left out, so its count can be short.", "Energies are from the valence-band top, and states are counted down to −12 eV. A shell may have gaps between its marks, so its centre is a mean and needn't be a level. Weight in a distant band can pull a mark far out, and the centre too.", "The shares of the highest filled and the lowest empty state are means over any states that are degenerate with them. Those within 0.3 eV can differ, since a flatter band nearby can outweigh that state.", "The rest of the states lies in shells that aren't named, such as most elements' outer s, or in no orbital, as between the atoms.", "These states are calculated without spin–orbit coupling, which would split Br 4p.", "The remaining notes are on the crystal's structure and ground state.", "In a crystal of molecules, the gap in r²SCAN+rVV10 was typically 35 to 45% narrower than by G₀W₀ in our tests."], "structure": {"cell": {"a": 5.641, "b": 10.525, "c": 13.668, "alpha": 69.24, "beta": 78.22, "gamma": 87.04}, "sites": [["C", "2i", -0.0182, 0.1311, 0.1043], ["C", "2i", 0.0362, 0.9478, 0.7076], ["C", "2i", 0.1435, 0.8803, 0.7941], ["C", "2i", 0.1494, 0.5179, 0.2607], ["C", "2i", 0.1728, 0.42, 0.213], ["C", "2i", 0.1898, 0.9935, 0.278], ["C", "2i", 0.2087, 0.0753, 0.088], ["C", "2i", 0.2544, 0.3172, 0.5532], ["C", "2i", 0.2999, 0.937, 0.3739], ["C", "2i", 0.3111, 0.0048, 0.1755], ["C", "2i", 0.346, 0.603, 0.2458], ["C", "2i", 0.3902, 0.4074, 0.1479], ["C", "2i", 0.388, 0.7057, 0.585], ["C", "2i", 0.4146, 0.5065, 0.8686], ["C", "2i", 0.4504, 0.7195, 0.3476], ["C", "2i", 0.4359, 0.2222, 0.5184], ["C", "2i", 0.4352, 0.4099, 0.8197], ["H", "2i", -0.0221, 0.5313, 0.3082], ["H", "2i", 0.0186, 0.3548, 0.2255], ["H", "2i", 0.1255, 0.9545, 0.6277], ["H", "2i", 0.0869, 0.2662, 0.605], ["H", "2i", 0.2159, 0.4044, 0.4864], ["H", "2i", 0.2363, 0.7704, 0.5968], ["H", "2i", 0.3188, 0.8344, 0.7831], ["H", "2i", 0.2451, 0.514, 0.9204], ["H", "2i", 0.3047, 0.0877, 0.0079], ["H", "2i", 0.3194, 0.6113, 0.5838], ["H", "2i", 0.2826, 0.3433, 0.8329], ["H", "2i", 0.3505, 0.1348, 0.5139], ["H", "2i", 0.4062, 0.3332, 0.1086], ["H", "2i", 0.4883, 0.9614, 0.1634], ["H", "2i", 0.4802, 0.6801, 0.6521], ["O", "2i", 0.2734, 0.9946, 0.4389], ["O", "2i", 0.3779, 0.3684, 0.6157], ["N", "2i", 0.3102, 0.7052, 0.2905], ["N", "2i", 0.441, 0.8229, 0.3898], ["Br", "2i", 0.1575, 0.7719, 0.0154]], "relaxed_in": "r²SCAN+rVV10", "starting_structure": "a measured one from the Crystallography Open Database"}, "values": {"filled_shells": {"C 2p": {"electrons_per_atom": 2.7, "centre_eV": -5.01, "lower_mark_eV": -9.4, "upper_mark_eV": -1.3}, "H 1s": {"electrons_per_atom": 0.7, "centre_eV": -5.59, "lower_mark_eV": -9.7, "upper_mark_eV": -3.1}, "O 2p": {"electrons_per_atom": 4.4, "centre_eV": -4.2, "lower_mark_eV": -8.0, "upper_mark_eV": -1.2}, "N 2p": {"electrons_per_atom": 3.4, "centre_eV": -4.29, "lower_mark_eV": -10.0, "upper_mark_eV": -0.8}, "Br 4p": {"electrons_per_atom": 5.0, "centre_eV": -2.57, "lower_mark_eV": -5.7, "upper_mark_eV": -1.0}}, "shares_within_0.3_eV_of_the_valence_band_top_percent": {"C 2p": 67, "N 2p": 23, "O 2p": 4, "Br 4p": 1, "the rest": 4}, "shares_within_0.3_eV_of_the_conduction_band_bottom_percent": {"C 2p": 72, "O 2p": 16, "N 2p": 5, "Br 4p": 2, "H 1s": 1, "the rest": 4}, "shares_of_the_highest_filled_state_percent": {"C 2p": 69, "N 2p": 23, "O 2p": 3, "Br 4p": 1, "H 1s": 1, "the rest": 4}, "shares_of_the_lowest_empty_state_percent": {"C 2p": 72, "O 2p": 15, "N 2p": 6, "Br 4p": 2, "H 1s": 1, "the rest": 4}}, "ground_state": {"method": "r²SCAN+rVV10", "program": "our DFT code", "energy_above_hull_meV_per_atom": 244, "magnetic_order": "none"}, "notes_on_the_results": {"notes": ["The remaining notes are on the crystal's structure and ground state.", "Its volume ends 7% smaller than in the measured structure from which it began. The calculation leaves out thermal and zero-point expansion."]}, "run_times": {"this_property": ["Our DFT code, r²SCAN+rVV10 single point with density of states (74 atoms, 45 k-points, 300-point k-mesh for the density of states): 3.5 min on 16 vCPUs (AMD EPYC)."]}}